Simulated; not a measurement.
{"formula": "Rb4YNp3S8", "space_group": "R-3m", "property": "magnetic ground state among collinear orders", "method": {"name": "r²SCAN+rVV10", "program": "dft", "known_error": "On compounds of Ce, Yb and the actinides in our tests, it told rightly whether a magnet has a net moment or is an antiferromagnet in 29 of 41, and gave moments to 30 of 43 that have no magnetic order."}, "notes": ["The moments are spins alone, and a site's is that within a sphere whose radius is about 0.4 of its atom's shortest bond.", "A label such as S1 counts that element's sites, in the structure's order.", "The values with spin–orbit coupling rest on a further run, with no atom moved and the spins started along c. All the others leave it out. A small change in an actinide's spin doesn't show that the coupling matters little.", "A partly filled 5f shell has several states in r²SCAN, and a calculation can end in one that is up to 0.1 eV per atom above the lowest, with another gap and another ranking of the magnetic orders.", "The moments on neptunium are the spins alone, without the orbital moment, which opposes the spin and is usually as large or larger. The real moments on neptunium, and their order, may be quite different, or they may vanish.", "r²SCAN puts the filled 5f levels of neptunium too high and the empty ones too low, so the real gap may be much wider than r²SCAN's.", "The ground state's two gaps alone don't show whether spin–orbit coupling has inverted the bands.", "With spin–orbit coupling a gap in r²SCAN+rVV10 is usually too narrow, unless the bands are inverted, so it needn't be nearer the real one than the gap without."], "caution": "Some of these results are doubtful; see the notes after them.", "structure": {"cell": {"a": 8.287, "c": 22.776}, "sites": [["Rb", "3a", 0, 0, 0], ["Rb", "9e", 0.5, 0, 0], ["Y", "3b", 0, 0, 0.5], ["Np", "9d", 0.5, 0, 0.5], ["S", "6c", 0, 0, 0.2322], ["S", "18h", 0.1637, 0.8363, 0.5652]], "relaxed_in": "r²SCAN+rVV10", "starting_structure": "a calculated one from the Alexandria database"}, "values": {"magnetic_order": "ferromagnetic", "kind_of_order_is_decided_in_this_method": false, "net_moment_μB_per_formula_unit": 12.0, "magnetisation_T": 0.31, "site_moments_μB": {"Np": 3.65, "S1": -0.05}, "with_spin_orbit": {"sizes_of_spin_moments_μB": {"Np": 3.51}, "net_spin_moment_μB_per_formula_unit": 11.63}, "without_it_on_the_same_k_points": {"sizes_of_spin_moments_μB": {"Np": 3.65}, "net_spin_moment_μB_per_formula_unit": 12.0}, "list_of_orders": [{"order": "spins opposed in none of the Np–Np pairs at 4.14 Å and all at 7.96 Å", "energy_meV_per_magnetic_atom": 0.0}, {"order": "parallel spins", "energy_meV_per_magnetic_atom": 0}, {"order": "spins opposed in 1/3 of the Np–Np pairs at 4.14 Å and 5/6 at 7.96 Å", "energy_meV_per_magnetic_atom": 5.6}, {"order": "spins opposed in 1/3 of the Np–Np pairs at 4.14 Å and 2/3 at 7.96 Å", "energy_meV_per_magnetic_atom": 5.8}]}, "ground_state": {"method": "r²SCAN+rVV10", "program": "dft", "energy_above_hull_meV_per_atom": 0}, "notes_on_the_results": {"notes": ["By their coarse meshes of k-points, the list's energies can be several meV off.", "The magnetic order is undecided, since the lowest states are too close to rank with confidence. One of them has opposed spins and no net moment, and the values are for another.", "This is the lowest state found from six collinear starts. The list's distances and energies, per Np, are from rougher runs with fewer k-points, on the structure relaxed from parallel spins. With the full k-points, and relaxed only where that promised a gain, the best other state lies 0.1 meV per Np higher. The gap depends on the order: in r²SCAN+rVV10 and on the same k-points, another state, with opposed spins and no net moment, has a gap that is 0.14 eV wider. The list leaves out further states, from +19.9 up.", "A run with spin–orbit coupling can settle in several states, so it was started both afresh and from the saved density of a run without the coupling. The start from the density gives the values with the coupling, since it ended 17 meV per Np atom below the fresh start, which had a gap of 0.24 eV. These starts can't rule out a still lower state. Each run that read the density was on the DFT code, and its time includes a repeat of the run that saved it."]}}